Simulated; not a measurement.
{"formula": "TiPd3", "space_group": "P6_3/mmc", "property": "vacancy", "of": {"defect": "Pd vacancy", "site": ["Pd", "6g", 0.5, 0, 0], "charge": 0}, "method": {"name": "r²SCAN supercell, relaxed in a fixed cell", "program": "dft", "known_error": "In 25 pure metals the vacancy's energy was 0.3 eV from the measured one on average and up to 1.1 eV off; no alloy or metallic compound was checked, and of magnetic compounds only two oxides, whose O vacancies were 0.3 and 0.9 eV too high."}, "notes": ["It is in a supercell of 48 atoms that repeats every 9.5 Å.", "In the compound the chemical potential of Pd is at most its element's, and wherever it is lower, the vacancy costs less by as much.", "An element's sites are numbered in the order in which the structure lists them."], "values": {"formation_energy_with_its_atom_put_in_its_element_eV": 2.04, "the_same_with_no_atom_moved_eV": 2.17, "element_as": "fcc Pd (space group Fm-3m, ferromagnetic in r²SCAN, unlike the real metal; the moments lower it by about 10 meV per atom)", "change_of_net_moment_muB": 0.0}, "structure": {"cell": {"a": 5.506, "c": 8.993}, "sites": [["Ti", "2a", 0, 0, 0], ["Ti", "2c", "1/3", "2/3", 0.25], ["Pd", "6g", 0.5, 0, 0], ["Pd", "6h", 0.8336, 0.6672, 0.25]], "relaxed_in": "r²SCAN", "starting_structure": "a calculated one from the Materials Project"}, "ground_state": {"method": "r²SCAN", "program": "dft", "energy_above_hull_meV_per_atom": 0, "magnetic_order": "none"}, "notes_on_the_results": {"notes": ["Of the sites that DFT relaxed, the cheapest is Pd1.", "Relaxing moves the nearest atoms: 4 Ti by 0.03 Å inwards on average; 8 Pd by 0.06 Å inwards on average.", "A learned potential (PET-OMat) gave DFT its first guesses, and found no other low minimum by pushing the atoms around this vacancy. Also relaxed: Pd2, 0.19 eV higher (its largest move is Pd's 0.08 Å)."]}, "run_times": {"this_property": ["The learned potential PET-OMat, relaxations of a supercell with a vacancy (47 atoms, 2 defect positions): 31 s on 16 vCPUs (AMD EPYC).", "r²SCAN relaxation in a fixed cell, 3 runs (25 k-points): from 3.1 min (48 atoms, 4 steps) to 4.2 min (47 atoms, 4 steps) on 16 vCPUs, summing to 10 min.", "r²SCAN single point, 8 runs: from 24 s (16 atoms, 648 k-points) to 9.9 min (47 atoms, 6×6×6 k-mesh) on 16 vCPUs, summing to 22 min.", "r²SCAN single point (16 atoms, 75 k-points): 8 s on 4 vCPUs (AMD EPYC).", "Together these used 8.9 vCPU-hours.", "Its runs, timed or not, include those on the perfect crystal, but not any shared ones behind its element's energy."]}}